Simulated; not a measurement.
{"formula": "Cu3NbSe4", "space_group": "P-43m", "property": "the paramagnet's gap, local moments and mass enhancement, from its d electrons' repulsion", "method": {"name": "DFT+DMFT, starting from the crystal as relaxed in r²SCAN", "program": "w2dynamics 1.1.5; Quantum ESPRESSO 7.5; TRIQS 4.0.2", "settings": {"double_counting": "fixed", "kelvin": 600, "anion_u": true}, "run_in": "r²SCAN+DMFT at 600 K with a fixed double counting", "by_quantity": ["band gap: r²SCAN+DMFT at 600 K with a fixed double counting, paramagnetic"], "in_general": "Dynamical mean-field theory solves open d shells' density–density repulsion by quantum Monte Carlo, without magnetic order, spin–orbit coupling or correlations between atoms. It starts from DFT, with a fixed U lowering anions' p levels. U is from linear response (±0.5 eV), and J 70% of the atom's. Gaps are mostly within 1 eV of measurement (Fe₂O₃'s is nearly doubled), γ within about threefold. Some Mott insulators stay metallic. Its bands are r²SCAN's, or PBEsol's if that loop fails, lets a d count run away or loses a high spin. In our tests its gaps on r²SCAN's and PBEsol's bands differed by up to about 0.8 eV, either way. On r²SCAN's its γ was lower in 9 of 10 metals, typically by 15%, and so further below measurement in 8. On r²SCAN's bands over a third of the high-spin oxides of Mn, Fe and Co didn't settle, and so got no values. On PBEsol's, the fluoride MnF₂'s gap is 2 to 4 eV too narrow. Quantum ESPRESSO gives the bands and U. TRIQS gives the orbitals and lattice sums, and w2dynamics the Monte Carlo, which TRIQS repeats. Our own scripts run the loop, fit the self-energy, and derive gaps, masses and γ.", "caveats": ["A broad band may give none, though it holds many states. The gap is found from a self-energy that is continued from imaginary frequencies, so gaps that differ by under about 0.4 eV may differ only by noise.", "Hund's coupling, the double counting and the use of a U on anions were chosen here to suit measured gaps, masses and heat capacities, perhaps including this crystal's."]}, "values": {"paramagnet's_state_by_DMFT_(insulator_semimetal_bad_metal_damped_metal_or_Fermi_liquid)": "insulator", "paramagnet's_gap_by_DMFT_in_eV": 1.6, "magnetic_ions'_share_of_the_states_at_the_poorer_edge_of_the_gap_by_DMFT_taken_as_0_if_there_is_no_gap_or_a_wide_band_sets_it_in_%": 0, "mass_enhancement_by_DMFT": null, "electronic_heat_capacity_coefficient_γ_by_DMFT_per_formula_unit_in_mJ/(mol_K²)": null, "paramagnet's_largest_lasting_local_moment_along_one_axis_by_DMFT_in_μB": 0.0, "largest_instantaneous_local_moment_along_one_axis_by_DMFT_in_μB": 1.67}, "structure": {"cell": {"a": 5.663}, "sites": [["Cu", "3c", 0, 0.5, 0.5], ["Nb", "1b", 0.5, 0.5, 0.5], ["Se", "4e", 0.2505, 0.2505, 0.2505]], "relaxed_in": "r²SCAN", "starting_structure": "a calculated one from the Materials Project"}, "notes_on_the_results": {"notes": ["DFT+DMFT of the paramagnet at 600 K, by w2dynamics and TRIQS on Quantum ESPRESSO's r²SCAN bands without spin (with a GGA's pseudopotentials). The p levels are lowered by a fixed U, from linear response in other compounds: 3 eV on Se. The d shells have U from linear response in PBEsol and J at 70% of the free atom's: 2.6 and 0.48 eV for Nb. Those of Cu have too few states just above or just below the Fermi level to count as open, and were left as bands. The double counting is fixed at the bands' own d counts, which holds the shells near those, in place of the density's feedback.", "The paramagnet is an insulator, with a gap of 1.6 eV, where the bands have a gap of 1.6 eV. In their nearest 0.5 eV, the main bodies of states are 6% Nb d on the filled side and 54% Nb d on the empty one.", "Nb's d shell holds 3.93 electrons with its share of the bonds (3.95 in the bands), and that number fluctuates by ±1.17. Electrons in each orbital, lowest level first: e 0.81 × 2; t₂ 0.77 × 3.", "Nb's moment is 1.67 μB at any instant, as a root mean square along one axis, and 0.04 μB of that lasts rather than being screened. Its d states peak at about −4.5, −2.2 and +1.4 eV from the middle of the gap. Peaks that lie over 1 eV away are rough, and may merge. A broad band may give none, though it holds many states. The gap is found from a self-energy that is continued from imaginary frequencies, so gaps that differ by under about 0.4 eV may differ only by noise."]}, "run_times": {"this_calculation": ["Quantum ESPRESSO, DFPT@PBEsol linear-response Hubbard U with its ground state (8 atoms, 1 perturbed atom, coarse k- and q-meshes): 97 s on 16 vCPUs (Intel Xeon)."]}}